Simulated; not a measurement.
{"formula": "Pd8SnAs2", "space_group": "C2/m", "property": "plasma frequency and Fermi velocity", "method": {"name": "r²SCAN", "program": "The DFT code and BoltzTraP2 26.3.1", "known_error": "In our tests on 28 metals, its plasma frequencies missed the measured ones by 13% in the median and were mostly too high, most of all in the magnets Fe and FeSn, at 1.7 and 2.6 times the measured."}, "notes": ["BoltzTraP2 interpolated the bands from 914 irreducible k-points. The sums over the Fermi surface are at 300 K, without spin–orbit coupling. The plasma frequency is Drude's, unscreened. All electrons are taken to have one mean free path λ, which isn't calculated. Correlations that make electrons heavier are left out."], "caution": "The crystal's structure or ground state is in some doubt; see the notes after the results.", "structure": {"cell": {"a": 14.554, "b": 4.063, "c": 6.379, "beta": 113.12}, "sites": [["Pd", "4i", 0.0946, 0, 0.4708], ["Pd", "4i", 0.1771, 0, 0.9533], ["Pd", "4i", 0.3193, 0, 0.7165], ["Pd", "4i", 0.4663, 0, 0.2397], ["Sn", "2a", 0, 0, 0], ["As", "4i", 0.3148, 0, 0.3223]], "relaxed_in": "r²SCAN", "starting_structure": "a guess, made by putting other elements into a known structure and scaling its cell"}, "values": {"plasma_frequency_eV": 4.33, "rms_fermi_velocity_1e5_m_per_s": 5.5, "resistivity_times_mean_free_path_1e-16_ohm_m2": 15.2, "lowest_plasma_frequency_eV": 3.81, "highest_plasma_frequency_eV": 4.69, "resistivity_times_mean_free_path_along_best_axis_1e-16_ohm_m2": 13.6, "resistivity_times_mean_free_path_along_worst_axis_1e-16_ohm_m2": 18.1}, "ground_state": {"method": "r²SCAN", "program": "dft", "energy_above_hull_meV_per_atom": 26, "magnetic_order": "none"}, "notes_on_the_results": {"notes": ["The plasma frequency is 4.69 eV along b, 4.44 normal to the ab plane and 3.81 along a, with a root mean square of 4.33. On their own k-mesh, these sums have 0.37 states per eV and atom at the Fermi level.", "The resistivity times λ is 13.6 × 10⁻¹⁶ Ω m² along b, 14.7 at 2° from the normal to the ab plane and 18.1 at 2° from a, with a harmonic mean of 15.2.", "The remaining notes are on the crystal's structure and ground state.", "Another structure of this formula, one from Alexandria in space group P-1, lies 6 meV per atom below the crystal."]}, "run_times": {"this_property": ["r²SCAN single point with band energies, 5 runs (11 atoms, 240 k-points): from 8 s (bands at 121 k-points) to 43 s (bands at 320 k-points) on 16 vCPUs, summing to 2.2 min.", "BoltzTraP2, band interpolation and Boltzmann transport, 3 runs (11 atoms): from 5 s (5 bands, 121 irreducible k-points) to 7 s (6 bands, 914 irreducible k-points) on 4 vCPUs (Intel Xeon), summing to 17 s.", "Together these used 37 vCPU-minutes."]}}